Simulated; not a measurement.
{"series": "Al on Zn in ZnO", "what_changes": "the dopant's concentration, and with it the shape of its ordered array", "about": "These values are gathered from the members' own records, and the series may have further members that aren't given here. A pair of members is compared in the methods that have both. The methods disagree on it if two put it in opposite orders, each by more than any stated margin, and it's otherwise too close to tell if one is within that margin. Signs are counted likewise. A percentage is null where the mean size is within the margin. Agreement between methods doesn't show that they're right.", "quantities": [{"quantity": "free electrons for each dopant, with holes negative", "methods_and_checks": ["Plane-wave PAW calculations in VASP 6.6.1 (our patched build) of ordered supercells with the undoped lattice, on r²SCAN's structures (with rVV10 in a layered host), with no spin–orbit coupling. Our own script unfolds their bands onto the host's."], "members": [{"member": "1.39% of the Zn sites (5.9×10²⁰ cm⁻³)", "r²SCAN": 1.0, "TASK": 1.0, "LAK": 1.0}, {"member": "2.08% of the Zn sites (8.8×10²⁰ cm⁻³)", "HSE06": 1.0, "r²SCAN": 1.0, "TASK": 1.0, "LAK": 1.0}, {"member": "2.78% of the Zn sites (1.2×10²¹ cm⁻³)", "HSE06": 1.0, "r²SCAN": 1.0, "TASK": 1.0, "LAK": 1.0}, {"member": "6.25% of the Zn sites (2.6×10²¹ cm⁻³)", "HSE06": 1.0, "r²SCAN": 1.0, "TASK": 1.0, "LAK": 1.0}], "agreement": {"margin": 0.15, "all methods": {"on_each_member's_sign": {"agree": 4, "disagree": 0}, "on_each_pair's_order": {"agree": 0, "disagree": 0, "too_close_to_tell": 6}}, "TASK against r²SCAN": {"on_each_member's_sign": {"agree": 4, "disagree": 0}, "on_each_pair's_order": {"agree": 0, "disagree": 0, "too_close_to_tell": 6}, "mean_difference": 0.0, "mean_absolute_difference_as_percent_of_the_mean_size": 0.0, "mean_absolute_difference_in_changes_between_members_as_percent_of_their_mean_size": null}, "LAK against r²SCAN": {"on_each_member's_sign": {"agree": 4, "disagree": 0}, "on_each_pair's_order": {"agree": 0, "disagree": 0, "too_close_to_tell": 6}, "mean_difference": 0.0, "mean_absolute_difference_as_percent_of_the_mean_size": 0.0, "mean_absolute_difference_in_changes_between_members_as_percent_of_their_mean_size": null}, "HSE06 against r²SCAN": {"on_each_member's_sign": {"agree": 3, "disagree": 0}, "on_each_pair's_order": {"agree": 0, "disagree": 0, "too_close_to_tell": 3}, "mean_difference": 0.0, "mean_absolute_difference_as_percent_of_the_mean_size": 0.0, "mean_absolute_difference_in_changes_between_members_as_percent_of_their_mean_size": null}}}, {"quantity": "the change in the gap between the host's band edges, at the undoped lattice, in eV", "methods_and_checks": ["Plane-wave PAW calculations in VASP 6.6.1 (our patched build) of ordered supercells with the undoped lattice, on r²SCAN's structures (with rVV10 in a layered host), with no spin–orbit coupling. Our own script unfolds their bands onto the host's. None of these functionals has the carriers' dynamical screening, which narrows a real doped crystal's gap, and only the hybrid has part of their exchange. The gap's narrowing by carriers missed our check: for Si in β-Ga₂O₃ and Zn in GaAs, HSE06 gave only about 12% of that inferred from measurements, and the meta-GGAs about 5%. For 11 isovalent dopants in tetrahedral hosts and In₂O₃, HSE06's change of gap, with the lattice free, always had the measured sign, and a median error of 0.02 eV, or 18% (15 to 34% in the meta-GGAs). It missed our check on the differences between one host's dopants. The array's shape matters. For 147 dopants in two shapes of cell, scaled to one concentration, r²SCAN's change of gap differed by a median of 0.012 eV (28% of it), and for one in ten by over 0.04 eV, or more than its own size. The edges are the host's own, at Γ and at Γ, and each is the mean of any states that the dopant splits, at one k-point of the cell. Its own states, a split-off one or another valley may lie further into the gap."], "members": [{"member": "1.39% of the Zn sites (5.9×10²⁰ cm⁻³)", "r²SCAN": 0.0, "TASK": -0.015, "LAK": 0.004}, {"member": "2.08% of the Zn sites (8.8×10²⁰ cm⁻³)", "HSE06": -0.092, "r²SCAN": -0.002, "TASK": -0.026, "LAK": 0.004}, {"member": "2.78% of the Zn sites (1.2×10²¹ cm⁻³)", "HSE06": -0.127, "r²SCAN": -0.013, "TASK": -0.046, "LAK": -0.006}, {"member": "6.25% of the Zn sites (2.6×10²¹ cm⁻³)", "HSE06": -0.3, "r²SCAN": -0.078, "TASK": -0.151, "LAK": -0.066}], "agreement": {"margin": 0.01, "all methods": {"on_each_member's_sign": {"agree": 1, "disagree": 0, "too_close_to_tell": 3}, "on_each_pair's_order": {"agree": 3, "disagree": 0, "too_close_to_tell": 3}}, "TASK against r²SCAN": {"on_each_member's_sign": {"agree": 2, "disagree": 0, "too_close_to_tell": 2}, "on_each_pair's_order": {"agree": 5, "disagree": 0, "too_close_to_tell": 1}, "mean_difference": -0.0362, "mean_absolute_difference_as_percent_of_the_mean_size": 155.9, "mean_absolute_difference_in_changes_between_members_as_percent_of_their_mean_size": 74.7}, "LAK against r²SCAN": {"on_each_member's_sign": {"agree": 1, "disagree": 0, "too_close_to_tell": 3}, "on_each_pair's_order": {"agree": 3, "disagree": 0, "too_close_to_tell": 3}, "mean_difference": 0.00725, "mean_absolute_difference_as_percent_of_the_mean_size": 31.2, "mean_absolute_difference_in_changes_between_members_as_percent_of_their_mean_size": 10.2}, "HSE06 against r²SCAN": {"on_each_member's_sign": {"agree": 2, "disagree": 0, "too_close_to_tell": 1}, "on_each_pair's_order": {"agree": 3, "disagree": 0}, "mean_difference": -0.142, "mean_absolute_difference_as_percent_of_the_mean_size": 458.1, "mean_absolute_difference_in_changes_between_members_as_percent_of_their_mean_size": 173.7}}}, {"quantity": "the change in the gap once the lattice is free, in eV", "methods_and_checks": ["Plane-wave PAW calculations in VASP 6.6.1 (our patched build) of ordered supercells with the undoped lattice, on r²SCAN's structures (with rVV10 in a layered host), with no spin–orbit coupling. Our own script unfolds their bands onto the host's. None of these functionals has the carriers' dynamical screening, which narrows a real doped crystal's gap, and only the hybrid has part of their exchange. The gap's narrowing by carriers missed our check: for Si in β-Ga₂O₃ and Zn in GaAs, HSE06 gave only about 12% of that inferred from measurements, and the meta-GGAs about 5%. For 11 isovalent dopants in tetrahedral hosts and In₂O₃, HSE06's change of gap, with the lattice free, always had the measured sign, and a median error of 0.02 eV, or 18% (15 to 34% in the meta-GGAs). It missed our check on the differences between one host's dopants. The array's shape matters. For 147 dopants in two shapes of cell, scaled to one concentration, r²SCAN's change of gap differed by a median of 0.012 eV (28% of it), and for one in ten by over 0.04 eV, or more than its own size. The edges are the host's own, at Γ and at Γ, and each is the mean of any states that the dopant splits, at one k-point of the cell. Its own states, a split-off one or another valley may lie further into the gap. To that is added the undoped host's change of gap, in r²SCAN, under the strain that would free the doped cell."], "members": [{"member": "1.39% of the Zn sites (5.9×10²⁰ cm⁻³)", "r²SCAN": 0.0, "TASK": -0.016, "LAK": 0.004}, {"member": "2.08% of the Zn sites (8.8×10²⁰ cm⁻³)", "HSE06": -0.092, "r²SCAN": -0.003, "TASK": -0.027, "LAK": 0.003}, {"member": "2.78% of the Zn sites (1.2×10²¹ cm⁻³)", "HSE06": -0.128, "r²SCAN": -0.014, "TASK": -0.047, "LAK": -0.007}, {"member": "6.25% of the Zn sites (2.6×10²¹ cm⁻³)", "HSE06": -0.302, "r²SCAN": -0.08, "TASK": -0.153, "LAK": -0.068}], "agreement": {"margin": 0.01, "all methods": {"on_each_member's_sign": {"agree": 1, "disagree": 0, "too_close_to_tell": 3}, "on_each_pair's_order": {"agree": 4, "disagree": 0, "too_close_to_tell": 2}}, "TASK against r²SCAN": {"on_each_member's_sign": {"agree": 2, "disagree": 0, "too_close_to_tell": 2}, "on_each_pair's_order": {"agree": 5, "disagree": 0, "too_close_to_tell": 1}, "mean_difference": -0.0365, "mean_absolute_difference_as_percent_of_the_mean_size": 150.5, "mean_absolute_difference_in_changes_between_members_as_percent_of_their_mean_size": 71.7}, "LAK against r²SCAN": {"on_each_member's_sign": {"agree": 1, "disagree": 0, "too_close_to_tell": 3}, "on_each_pair's_order": {"agree": 4, "disagree": 0, "too_close_to_tell": 2}, "mean_difference": 0.00725, "mean_absolute_difference_as_percent_of_the_mean_size": 29.9, "mean_absolute_difference_in_changes_between_members_as_percent_of_their_mean_size": 10.0}, "HSE06 against r²SCAN": {"on_each_member's_sign": {"agree": 2, "disagree": 0, "too_close_to_tell": 1}, "on_each_pair's_order": {"agree": 3, "disagree": 0}, "mean_difference": -0.142, "mean_absolute_difference_as_percent_of_the_mean_size": 438.1, "mean_absolute_difference_in_changes_between_members_as_percent_of_their_mean_size": 172.7}}}, {"quantity": "the Fermi level's depth into the conduction band, in eV", "methods_and_checks": ["Plane-wave PAW calculations in VASP 6.6.1 (our patched build) of ordered supercells with the undoped lattice, on r²SCAN's structures (with rVV10 in a layered host), with no spin–orbit coupling. Our own script unfolds their bands onto the host's. The rise of the absorption edge, or of the Fermi level over the valence edge, missed our check: for 10 donors in oxides and GaN, HSE06's was always above the measured one, by a median of 0.24 eV, or 82%, and the meta-GGAs' by 0.23 to 0.29 eV. It had the right order in 39 of the 41 pairs of one lab's samples that differ by over 0.05 eV. Between two shapes of cell, for 120 donors and acceptors in r²SCAN, the dopant's effect on the Fermi level differed by a median of 0.006 eV (2% of its depth), and for one in ten by over 0.04 eV (9%). Its effect on the mass differed by under 4% of the mass for nine in ten."], "members": [{"member": "1.39% of the Zn sites (5.9×10²⁰ cm⁻³)", "r²SCAN": 0.864, "TASK": 0.786, "LAK": 0.829}, {"member": "2.08% of the Zn sites (8.8×10²⁰ cm⁻³)", "HSE06": 1.03, "r²SCAN": 1.053, "TASK": 0.976, "LAK": 1.017}, {"member": "2.78% of the Zn sites (1.2×10²¹ cm⁻³)", "HSE06": 1.2, "r²SCAN": 1.205, "TASK": 1.132, "LAK": 1.169}, {"member": "6.25% of the Zn sites (2.6×10²¹ cm⁻³)", "HSE06": 1.807, "r²SCAN": 1.734, "TASK": 1.684, "LAK": 1.698}], "agreement": {"margin": 0.03, "all methods": {"on_each_member's_sign": {"agree": 4, "disagree": 0}, "on_each_pair's_order": {"agree": 6, "disagree": 0}}, "TASK against r²SCAN": {"on_each_member's_sign": {"agree": 4, "disagree": 0}, "on_each_pair's_order": {"agree": 6, "disagree": 0}, "mean_difference": -0.0695, "mean_absolute_difference_as_percent_of_the_mean_size": 5.7, "mean_absolute_difference_in_changes_between_members_as_percent_of_their_mean_size": 3.2}, "LAK against r²SCAN": {"on_each_member's_sign": {"agree": 4, "disagree": 0}, "on_each_pair's_order": {"agree": 6, "disagree": 0}, "mean_difference": -0.0358, "mean_absolute_difference_as_percent_of_the_mean_size": 2.9, "mean_absolute_difference_in_changes_between_members_as_percent_of_their_mean_size": 0.1}, "HSE06 against r²SCAN": {"on_each_member's_sign": {"agree": 3, "disagree": 0}, "on_each_pair's_order": {"agree": 3, "disagree": 0}, "mean_difference": 0.015, "mean_absolute_difference_as_percent_of_the_mean_size": 2.5, "mean_absolute_difference_in_changes_between_members_as_percent_of_their_mean_size": 14.1}}}, {"quantity": "the electrons' optical mass, in free electron masses", "methods_and_checks": ["Plane-wave PAW calculations in VASP 6.6.1 (our patched build) of ordered supercells with the undoped lattice, on r²SCAN's structures (with rVV10 in a layered host), with no spin–orbit coupling. Our own script unfolds their bands onto the host's. The masses missed our check against measured plasma energies: for 10 pairs of host and dopant, HSE06's median error was 32%, and the meta-GGAs' 19 to 34%. In HSE06, Mo in In₂O₃ got no mass, and counts as a miss. P in Ge was within 1%, Sn in In₂O₃ about 10% too light, C in GaAs 45% too heavy, and Nb in SrTiO₃ 65% too light. Two labs' masses for Al in ZnO themselves differ by a factor of 1.8. Between two shapes of cell, for 120 donors and acceptors in r²SCAN, the dopant's effect on the Fermi level differed by a median of 0.006 eV (2% of its depth), and for one in ten by over 0.04 eV (9%). Its effect on the mass differed by under 4% of the mass for nine in ten."], "members": [{"member": "1.39% of the Zn sites (5.9×10²⁰ cm⁻³)", "r²SCAN": 0.396, "TASK": 0.398, "LAK": 0.399}, {"member": "2.08% of the Zn sites (8.8×10²⁰ cm⁻³)", "HSE06": 0.412, "r²SCAN": 0.438, "TASK": 0.433, "LAK": 0.439}, {"member": "2.78% of the Zn sites (1.2×10²¹ cm⁻³)", "HSE06": 0.439, "r²SCAN": 0.471, "TASK": 0.462, "LAK": 0.471}, {"member": "6.25% of the Zn sites (2.6×10²¹ cm⁻³)", "HSE06": 0.538, "r²SCAN": 0.591, "TASK": 0.567, "LAK": 0.587}], "agreement": {"margin": 0.04, "all methods": {"on_each_member's_sign": {"agree": 4, "disagree": 0}, "on_each_pair's_order": {"agree": 4, "disagree": 0, "too_close_to_tell": 2}}, "TASK against r²SCAN": {"on_each_member's_sign": {"agree": 4, "disagree": 0}, "on_each_pair's_order": {"agree": 4, "disagree": 0, "too_close_to_tell": 2}, "mean_difference": -0.009, "mean_absolute_difference_as_percent_of_the_mean_size": 2.1, "mean_absolute_difference_in_changes_between_members_as_percent_of_their_mean_size": 13.3}, "LAK against r²SCAN": {"on_each_member's_sign": {"agree": 4, "disagree": 0}, "on_each_pair's_order": {"agree": 4, "disagree": 0, "too_close_to_tell": 2}, "mean_difference": 0.0, "mean_absolute_difference_as_percent_of_the_mean_size": 0.4, "mean_absolute_difference_in_changes_between_members_as_percent_of_their_mean_size": 3.6}, "HSE06 against r²SCAN": {"on_each_member's_sign": {"agree": 3, "disagree": 0}, "on_each_pair's_order": {"agree": 2, "disagree": 0, "too_close_to_tell": 1}, "mean_difference": -0.037, "mean_absolute_difference_as_percent_of_the_mean_size": 7.4, "mean_absolute_difference_in_changes_between_members_as_percent_of_their_mean_size": 17.6}}}, {"quantity": "the electrons' optical mass over that of the undoped host's rigid bands with as many, less one, in %", "methods_and_checks": ["Plane-wave PAW calculations in VASP 6.6.1 (our patched build) of ordered supercells with the undoped lattice, on r²SCAN's structures (with rVV10 in a layered host), with no spin–orbit coupling. Our own script unfolds their bands onto the host's. Between two shapes of cell, for 120 donors and acceptors in r²SCAN, the dopant's effect on the Fermi level differed by a median of 0.006 eV (2% of its depth), and for one in ten by over 0.04 eV (9%). Its effect on the mass differed by under 4% of the mass for nine in ten."], "members": [{"member": "1.39% of the Zn sites (5.9×10²⁰ cm⁻³)", "r²SCAN": 0.0, "TASK": 0.0, "LAK": 0.0}, {"member": "2.08% of the Zn sites (8.8×10²⁰ cm⁻³)", "HSE06": -2.0, "r²SCAN": 0.0, "TASK": 0.0, "LAK": 0.0}, {"member": "2.78% of the Zn sites (1.2×10²¹ cm⁻³)", "HSE06": -2.0, "r²SCAN": 0.0, "TASK": 0.0, "LAK": 0.0}, {"member": "6.25% of the Zn sites (2.6×10²¹ cm⁻³)", "HSE06": -2.0, "r²SCAN": 1.0, "TASK": 1.0, "LAK": 1.0}], "agreement": {"margin": 8.0, "all methods": {"on_each_member's_sign": {"agree": 0, "disagree": 0, "too_close_to_tell": 4}, "on_each_pair's_order": {"agree": 0, "disagree": 0, "too_close_to_tell": 6}}, "TASK against r²SCAN": {"on_each_member's_sign": {"agree": 0, "disagree": 0, "too_close_to_tell": 4}, "on_each_pair's_order": {"agree": 0, "disagree": 0, "too_close_to_tell": 6}, "mean_difference": 0.0, "mean_absolute_difference_as_percent_of_the_mean_size": null, "mean_absolute_difference_in_changes_between_members_as_percent_of_their_mean_size": null}, "LAK against r²SCAN": {"on_each_member's_sign": {"agree": 0, "disagree": 0, "too_close_to_tell": 4}, "on_each_pair's_order": {"agree": 0, "disagree": 0, "too_close_to_tell": 6}, "mean_difference": 0.0, "mean_absolute_difference_as_percent_of_the_mean_size": null, "mean_absolute_difference_in_changes_between_members_as_percent_of_their_mean_size": null}, "HSE06 against r²SCAN": {"on_each_member's_sign": {"agree": 0, "disagree": 0, "too_close_to_tell": 3}, "on_each_pair's_order": {"agree": 0, "disagree": 0, "too_close_to_tell": 3}, "mean_difference": -2.33, "mean_absolute_difference_as_percent_of_the_mean_size": null, "mean_absolute_difference_in_changes_between_members_as_percent_of_their_mean_size": null}}}, {"quantity": "the rise of the vertical absorption edge with electrons, at the undoped lattice, in eV", "methods_and_checks": ["Plane-wave PAW calculations in VASP 6.6.1 (our patched build) of ordered supercells with the undoped lattice, on r²SCAN's structures (with rVV10 in a layered host), with no spin–orbit coupling. Our own script unfolds their bands onto the host's. None of these functionals has the carriers' dynamical screening, which narrows a real doped crystal's gap, and only the hybrid has part of their exchange. The rise of the absorption edge, or of the Fermi level over the valence edge, missed our check: for 10 donors in oxides and GaN, HSE06's was always above the measured one, by a median of 0.24 eV, or 82%, and the meta-GGAs' by 0.23 to 0.29 eV. It had the right order in 39 of the 41 pairs of one lab's samples that differ by over 0.05 eV."], "members": [{"member": "1.39% of the Zn sites (5.9×10²⁰ cm⁻³)", "r²SCAN": 0.951, "TASK": 0.859, "LAK": 0.919}, {"member": "2.08% of the Zn sites (8.8×10²⁰ cm⁻³)", "HSE06": 1.054, "r²SCAN": 1.162, "TASK": 1.065, "LAK": 1.132}, {"member": "2.78% of the Zn sites (1.2×10²¹ cm⁻³)", "HSE06": 1.213, "r²SCAN": 1.326, "TASK": 1.224, "LAK": 1.297}, {"member": "6.25% of the Zn sites (2.6×10²¹ cm⁻³)", "HSE06": 1.742, "r²SCAN": 1.881, "TASK": 1.765, "LAK": 1.857}], "agreement": {"margin": 0.03, "all methods": {"on_each_member's_sign": {"agree": 4, "disagree": 0}, "on_each_pair's_order": {"agree": 6, "disagree": 0}}, "TASK against r²SCAN": {"on_each_member's_sign": {"agree": 4, "disagree": 0}, "on_each_pair's_order": {"agree": 6, "disagree": 0}, "mean_difference": -0.102, "mean_absolute_difference_as_percent_of_the_mean_size": 7.7, "mean_absolute_difference_in_changes_between_members_as_percent_of_their_mean_size": 2.6}, "LAK against r²SCAN": {"on_each_member's_sign": {"agree": 4, "disagree": 0}, "on_each_pair's_order": {"agree": 6, "disagree": 0}, "mean_difference": -0.0288, "mean_absolute_difference_as_percent_of_the_mean_size": 2.2, "mean_absolute_difference_in_changes_between_members_as_percent_of_their_mean_size": 0.8}, "HSE06 against r²SCAN": {"on_each_member's_sign": {"agree": 3, "disagree": 0}, "on_each_pair's_order": {"agree": 3, "disagree": 0}, "mean_difference": -0.12, "mean_absolute_difference_as_percent_of_the_mean_size": 8.2, "mean_absolute_difference_in_changes_between_members_as_percent_of_their_mean_size": 4.3}}}, {"quantity": "the lattice's mean linear strain over the dopants' density, in Å³", "methods_and_checks": ["r²SCAN in VASP 6.6.1 (our patched build): the stress of an ordered supercell, relaxed at the undoped lattice, over the host's stiffness. Against measured lattices, for 17 dopants in Si, Ge, diamond, GaAs, GaSb and two oxides, the median error in the strain over the dopants' density was 0.25 Å³, or 9%, with every sign right, which passed our check. In those oxides, Nb's in SrTiO₃ was 1% too large, and Sn's in In₂O₃ 37% too small. It has no layered host."], "members": [{"member": "1.39% of the Zn sites (5.9×10²⁰ cm⁻³)", "r²SCAN": -0.18}, {"member": "2.08% of the Zn sites (8.8×10²⁰ cm⁻³)", "r²SCAN": -0.18}, {"member": "2.78% of the Zn sites (1.2×10²¹ cm⁻³)", "r²SCAN": -0.19}, {"member": "6.25% of the Zn sites (2.6×10²¹ cm⁻³)", "r²SCAN": -0.13}]}]}